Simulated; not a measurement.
{"formula": "Ba3Tc2O7", "space_group": "I4/mmm", "property": "electric field gradients and quadrupole couplings", "method": {"name": "r²SCAN", "program": "dft", "known_error": "In our tests on 74 crystals, none a known magnet or with a U, 83 quadrupole couplings lay typically 10% from the measured ones, but small ones can be far off, and in four salts with nearly degenerate d orbitals Fe's Mössbauer splittings were mostly 1.6 to 3 times too large."}, "notes": ["The gradients are for atoms at rest. Vzz is the tensor's principal value of largest size. A coupling is the size of eQVzz/h, for the isotope's tabulated quadrupole moment Q (Stone, IAEA, INDC(NDS)-0833, 2021). A site's number counts its element's sites in the structure's order.", "The gradients are those of the magnetic state, whose order, uneven filling of the orbitals or slight distortion can give a site a gradient or an asymmetry that the structure's symmetry forbids. Where it makes a site's atoms differ, the largest is given. An NQR line leaves out the hyperfine field of that order, which would split it.", "The remaining notes are on the crystal's structure and ground state.", "r²SCAN can choose the wrong magnetic order, or give one to a crystal that really has none."], "caution": "The crystal's structure or ground state is in some doubt; see the notes after the results.", "structure": {"cell": {"a": 4.03, "c": 21.485}, "sites": [["Ba", "2a", 0, 0, 0], ["Ba", "4e", 0, 0, 0.1844], ["Tc", "4e", 0, 0, 0.4046], ["O", "2b", 0, 0, 0.5], ["O", "4e", 0, 0, 0.3106], ["O", "8g", 0, 0.5, 0.0954]], "relaxed_in": "r²SCAN", "starting_structure": "a calculated one from the Alexandria database"}, "values": {"sites": {"Ba1": {"Vzz_1e21_V_per_m2": 2.04, "asymmetry": 0.0, "isotope": "137Ba", "quadrupole_coupling_size_MHz": 11.6, "highest_NQR_line_MHz": 5.81}, "Ba2": {"Vzz_1e21_V_per_m2": -1.73, "asymmetry": 0.02, "isotope": "137Ba", "quadrupole_coupling_size_MHz": 9.86, "highest_NQR_line_MHz": 4.93}, "Tc": {"Vzz_1e21_V_per_m2": -3.12, "asymmetry": 0.0, "isotope": "99Tc", "quadrupole_coupling_size_MHz": 9.73, "highest_NQR_line_MHz": 1.62}, "O1": {"Vzz_1e21_V_per_m2": 7.52, "asymmetry": 0.0, "Vzz_axis": "along c (towards a neighbouring Tc)", "isotope": "17O", "quadrupole_coupling_size_MHz": 4.66, "highest_NQR_line_MHz": 1.4}, "O2": {"Vzz_1e21_V_per_m2": 5.44, "asymmetry": 0.0, "Vzz_axis": "along c (towards a neighbouring Tc)", "isotope": "17O", "quadrupole_coupling_size_MHz": 3.37, "highest_NQR_line_MHz": 1.01}, "O3": {"Vzz_1e21_V_per_m2": 8.11, "asymmetry": 0.02, "Vzz_axis": "at right angles to c (towards a neighbouring Tc)", "isotope": "17O", "quadrupole_coupling_size_MHz": 5.02, "highest_NQR_line_MHz": 1.51}}}, "ground_state": {"method": "r²SCAN", "program": "dft", "energy_above_hull_meV_per_atom": 0, "magnetic_order": "antiferromagnetic"}, "notes_on_the_results": {"notes": ["By Löwdin's projections, O1's p orbital along the axis of Vzz holds 1.54 electrons, and the two across it 1.72 each on average; O2's p orbital along the axis of Vzz holds 1.56 electrons, and the two across it 1.70 each on average; O3's p orbital along the axis of Vzz holds 1.52 electrons, and the two across it 1.72 each on average. These counts move charge from anions to cations, so they compare only between sites with like neighbours, and to about 0.03 electron. In our tests an imbalance of under 0.2 electron followed the gradient poorly.", "The remaining notes are on the crystal's structure and ground state.", "Without a U, the gap in r²SCAN of a compound with moments on an open d shell can be several times too narrow."]}, "run_times": {"this_property": ["r²SCAN single point with electric field gradients (24 atoms, 128 k-points, spin-polarised): 21 s on 16 vCPUs (AMD EPYC).", "r²SCAN single point (24 atoms, 128 k-points, spin-polarised): 56 s on 16 vCPUs (Intel Xeon).", "Together these used 21 vCPU-minutes."]}}